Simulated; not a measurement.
{"formula": "SrFe2As2", "space_group": "I4/mmm", "property": "the optical frequencies, with the atoms that move in each", "method": {"name": "lattice dynamics at Γ, starting from the crystal as relaxed in PBEsol", "program": "our DFT code", "run_in": "PBEsol", "as_run": ["Our DFT code calculated the vibrations at Γ by perturbation theory in PBEsol, for the relaxed crystal."], "in_general": "The harmonic frequencies at the zone centre of the primitive cell are calculated in the ground state's own method and magnetic order, for a metal or an insulator. They leave out the longitudinal shift, anharmonicity and the rest of the zone, so they can't show that a crystal is stable. Against 15 or more crystals' measurements, r²SCAN's and HSE06's highest frequency was typically 2 or 3% off, more if soft. Our DFT code gives the force constants, or VASP the forces on displaced atoms, from which our own scripts take them. The scripts impose the crystal's symmetry and the acoustic sum rule, and find the modes."}, "notes": ["Our DFT code calculated the vibrations at Γ by perturbation theory in PBEsol, for the relaxed crystal."], "structure": {"cell": {"a": 3.92, "c": 11.281}, "sites": [["Sr", "2a", 0, 0, 0], ["Fe", "4d", 0, 0.5, 0.25], ["As", "4e", 0, 0, 0.354]], "relaxed_in": "PBEsol", "starting_structure": "a measured one from the Crystallography Open Database"}, "values": {"lowest_optical_vibration_at_Γ_in_cm⁻¹": 120, "highest_vibration_at_Γ_without_the_longitudinal_shift_in_cm⁻¹": 328}, "notes_on_the_results": {"notes": ["Optical vibrations at Γ in cm⁻¹, each with the element that has the largest share of its kinetic energy: 120 (×2, 75% Sr), 125 (75% Sr), 154 (×2, 72% As), 224 (100% Fe), 229 (100% As), 278 (60% Fe), 304 (×2, 55% Fe), 328 (×2, 72% Fe).", "Each element's frequency in cm⁻¹, if one of its atoms moved in every primitive cell, all in step, with the other atoms held, as a root mean square over sites and directions: Sr 106, Fe 249 and As 211. That leaves out the forces between an atom and its own copies, the nearest 3.9 Å away, so an atom that moved alone could be far faster. The root mean square of all the frequencies at Γ, with the three acoustic ones as zero, is 212 cm⁻¹."]}, "run_times": {"this_calculation": ["Our DFT code, PBEsol DFPT Γ-point phonons with their ground state (5 atoms, 972 k-points): 37 s on 16 vCPUs (AMD EPYC)."]}}